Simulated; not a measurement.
{"formula": "LiCe3(PO4)4", "space_group": "P1", "property": "relaxed structure and formation energy", "method": {"name": "r²SCAN+U (U = 1 eV on Ce)", "program": "dft", "known_error": "On oxides and halides of Ce and uranium in our tests, it missed measured formation enthalpies by 0.04 eV per atom on average. Its competing phases and elements may have used any of our builds. Put on one zero, their energies agreed within 0.13 meV per atom in nine of ten, but about one magnetic run in fifty ended in another state."}, "notes": ["A learned potential took the relaxation's first steps, and DFT finished it. No distortion of lower symmetry was looked for, except any that an order of spins or orbitals brings, so the crystal may be unstable against one.", "The hull is built from a list of measured and predicted phases of these elements, in the same method. Most of those were relaxed by a learned potential and then loosely by DFT, which in a few left the potential's cell as it was.", "The energies of the metals with a U, and of O₂, F₂ and Cl₂, each have a shift that is fitted to measured formation enthalpies.", "A label such as Ce1 counts that element's sites, in the structure's order.", "The formation energy is relative to bcc Li, Ce's fitted energy, black P (measured enthalpies usually start from red P or else from white P, which lies higher) and O₂'s fitted energy.", "In our tests on UO₂, CeO₂ and CeF₃, the gap in r²SCAN+U was about 1 to 3 eV too narrow (against the measured gaps in Chen and Kaltsoyannis, J. Phys. Chem. C 126, 11426, 2022; Lukens et al., Chemical Science, 2023; and Itoh et al., Journal of Luminescence, 2009).", "r²SCAN+U can choose the wrong magnetic order, or give one to a crystal that really has none."], "caution": "Some of these results are doubtful; see the notes after them.", "values": {"formation_energy_eV_per_atom": -3.077, "energy_above_hull_meV_per_atom": 0, "band_gap_eV": 0.1, "density_g_per_cm3": 4.46, "volume_Å3_per_atom": 12.51, "magnetic_order": "ferromagnetic", "kind_of_order_is_decided_in_this_method": false, "net_moment_μB_per_formula_unit": 1.0, "dimensions_of_bonding": 3, "is_polar": true, "nearest_neighbours_Å": {"P–O": 1.51, "Li–O": 2.03, "Ce–O": 2.25}, "neighbours": {"Li": "8 O (3 at 2.03 to 2.17 and 5 at 2.46 to 2.82 Å)", "Ce1, Ce2 and Ce3": "8 O at 2.25 to 2.52 Å", "P1, P2, P3 and P4": "4 O at 1.51 to 1.57 Å", "O1, O10 and O15": "1 P at 1.52 to 1.54 Å, 1 Li at 2.03 to 2.17 Å and 1 Ce at 2.38 to 2.42 Å", "O2, O4, O7, O8, O9, O11, O13 and O14": "1 P at 1.55 to 1.57 Å and 2 Ce at 2.35 to 2.52 Å", "O3, O5, O6 and O16": "1 P at 1.51 to 1.54 Å, 1 Ce at 2.25 to 2.32 Å and 1 Li at 2.53 to 2.82 Å", "O12": "1 P at 1.52 Å, 1 Ce at 2.25 Å and 1 Li at 2.46 Å"}, "shortest_distances_of_other_pairs_Å": {"Li–P": 2.87, "Li–Ce": 3.51, "Ce–Ce": 3.86}, "lowest_mixture_of_other_formulas": [{"formula": "Ce2O(PO4)2", "space_group": "Cmce", "share_of_atoms": 0.406, "formation_energy_eV_per_atom": -3.128, "structure_is_by_analogy": true}, {"formula": "CePO4", "space_group": "P2_1/c", "share_of_atoms": 0.25, "formation_energy_eV_per_atom": -3.373, "structure_is_from": "the Materials Project"}, {"formula": "CeP2O7", "space_group": "P2_12_12_1", "share_of_atoms": 0.208, "formation_energy_eV_per_atom": -2.883, "structure_is_by_analogy": true}, {"formula": "Li4P2O7", "space_group": "P2_1/c", "share_of_atoms": 0.135, "formation_energy_eV_per_atom": -2.622, "structure_is_from": "the Materials Project"}], "energy_above_that_mixture_meV_per_atom": -7}, "structure": {"cell": {"a": 5.835, "b": 5.846, "c": 9.26, "alpha": 84.18, "beta": 83.29, "gamma": 73.63}, "sites": [["Li", "1a", 0, 0, 0], ["Ce", "1a", 0.1821, 0.0786, 0.3919], ["Ce", "1a", 0.5548, 0.4544, 0.5365], ["Ce", "1a", 0.6755, 0.5947, 0.9204], ["P", "1a", 0.2979, 0.2063, 0.787], ["P", "1a", 0.4451, 0.3294, 0.1555], ["P", "1a", 0.8134, 0.7102, 0.2799], ["P", "1a", 0.9301, 0.8344, 0.6617], ["O", "1a", 0.0456, 0.3068, 0.8598], ["O", "1a", 0.1816, 0.7403, 0.58], ["O", "1a", 0.2811, 0.1686, 0.1484], ["O", "1a", 0.2951, 0.2028, 0.6181], ["O", "1a", 0.3522, 0.5832, 0.0842], ["O", "1a", 0.4047, 0.9553, 0.8556], ["O", "1a", 0.4532, 0.3339, 0.3238], ["O", "1a", 0.463, 0.374, 0.7945], ["O", "1a", 0.558, 0.7977, 0.3612], ["O", "1a", 0.6967, 0.2396, 0.0765], ["O", "1a", 0.7686, 0.6688, 0.6501], ["O", "1a", 0.8019, 0.7007, 0.1173], ["O", "1a", 0.836, 0.083, 0.5812], ["O", "1a", 0.9061, 0.4579, 0.3585], ["O", "1a", 0.9339, 0.844, 0.825], ["O", "1a", 0.9676, 0.872, 0.3002]], "relaxed_in": "r²SCAN+U (U = 1 eV on Ce)", "before_relaxation": {"source": "a guess, made by putting other elements into another crystal's structure, and relaxing or resizing it with learned potentials", "space_group": "Cm", "cell": {"a": 9.33, "b": 6.999, "c": 9.283, "beta": 98.01}, "sites": [["Li", "2a", 0, 0, 0], ["Ce", "2a", 0.1273, 0, 0.5981], ["Ce", "2a", 0.5024, 0, 0.4529], ["Ce", "2a", 0.6315, 0, 0.069], ["P", "2a", 0.2487, 0, 0.2025], ["P", "2a", 0.3859, 0, 0.8333], ["P", "2a", 0.7582, 0, 0.7098], ["P", "2a", 0.88, 0, 0.3273], ["O", "2a", 0.223, 0, 0.8402], ["O", "2a", 0.2462, 0, 0.3712], ["O", "2a", 0.3912, 0, 0.6656], ["O", "2a", 0.4144, 0, 0.1943], ["O", "2a", 0.7166, 0, 0.3408], ["O", "2a", 0.7491, 0, 0.8714], ["O", "2a", 0.8846, 0, 0.1644], ["O", "2a", 0.9155, 0, 0.6863], ["O", "4b", 0.1732, 0.1761, 0.1322], ["O", "4b", 0.1756, 0.3283, 0.6299], ["O", "4b", 0.4584, 0.328, 0.4064], ["O", "4b", 0.4659, 0.1726, 0.908]]}}, "notes_on_the_results": {"notes": ["The lowest orders that were compared lie within 1 meV per magnetic atom of each other, so in this method the crystal would order only below about 10 K, if at all, unless other pairs of spins couple more strongly.", "The crystal's relaxation began in space group Cm with 24 atoms in the primitive cell, and didn't keep that symmetry.", "Through its 8 O, Li shares edges with 4 Ce and 2 P, and corners with 4 P. Through its 8 O, Ce1 shares edges with 1 Li, 3 Ce and 2 P, and corners with 4 P. Through its 8 O, Ce2 shares edges with 4 Ce and 2 P, and corners with 4 P. Through its 8 O, Ce3 shares edges with 3 Li, 1 Ce and 2 P, and corners with 4 P. Through their 4 O, P1 and P3 each share edges with 1 Li and 1 Ce, and corners with 4 Ce. Through its 4 O, P2 shares edges with 2 Ce, and corners with 3 Li and 1 Ce. Through its 4 O, P4 shares edges with 2 Ce, and corners with 1 Li and 3 Ce.", "Another structure of this formula, one built by analogy with a form of Gd₃TbP₄O₁₆, in space group Cm, lies 1 meV per atom above the crystal, which counts as a tie, and has nearly the same volume.", "The magnetic order is undecided, since the lowest states are too close to rank with confidence.", "Occupations of the f shells' natural orbitals, out of 1 for each spin, with U = 1 eV on Ce: Ce1, majority 0.48, 0.07, 0.04 × 2, 0.03, 0.02 × 2 and minority 0.05, 0.04, 0.03 × 2, 0.02 × 2, 0.01; Ce2, majority 0.57, 0.04 × 2, 0.03 × 2, 0.02 × 2 and minority 0.04, 0.03 × 2, 0.02 × 3, 0.01; Ce3, 0.10, 0.07, 0.06, 0.05 × 2, 0.04, 0.03 in both spins.", "The electrons with a U may settle in several states, and this is the lowest that a search found in this cell. The orbitals with a U have less symmetry than the starting structure, and the atoms were free to follow. An order of f orbitals can distort a crystal far more here than it really does. The moment on Ce is the spin alone, without the orbital moment, which opposes the spin and is usually larger.", "Whether the band gap is direct is left open, since the calculated cell is nearly 2 copies of a smaller one, whose bands it folds together."]}, "run_times": {"relaxation_and_ground_state": ["The learned potential PET-MAD, first guess at the structure, which DFT may not use (24 atoms): 21 s on 4 vCPUs (AMD EPYC).", "r²SCAN+U single point, 4 runs (24 atoms, spin-polarised): from 1.9 min (18 k-points, light settings) to 11 min (32 k-points) on 4 vCPUs (Intel Xeon), summing to 24 min.", "r²SCAN+U single point, 24 runs: from 56 s (24 atoms, 75 k-points, light settings) to 55 min (48 atoms, 40 k-points, spin-polarised, light settings) on 16 vCPUs, summing to 4.9 h.", "r²SCAN+U single point (48 atoms, 168 k-points, spin-polarised): 16 min on 32 vCPUs (Intel Xeon).", "r²SCAN+U search for the lowest filling of the orbitals, 3 runs (24 atoms, spin-polarised, light settings): from 2.6 min (12 k-points) to 13 min (16 k-points) on 4 vCPUs (Intel Xeon), summing to 21 min.", "r²SCAN+U relaxation, 2 runs (24 atoms, spin-polarised): 11 min (140 k-points, 3 steps) and 42 min (128 k-points, 17 steps) on 16 vCPUs (Intel Xeon).", "r²SCAN+U single point, with its SCF unconverged, 2 runs (spin-polarised): 3.2 min (24 atoms, 32 k-points) and 43 min (96 atoms, 24 k-points, light settings) on 16 vCPUs (Intel Xeon).", "r²SCAN+U single point, unfinished (96 atoms, 24 k-points, spin-polarised, light settings): 5.0 h on 32 vCPUs (Intel Xeon).", "r²SCAN+U single point with band energies, 2 runs (24 atoms, 336 k-points, spin-polarised): 11 min (bands at 84 k-points) and 15 min (bands at 261 k-points) on 16 vCPUs (Intel Xeon).", "Together these used 283 vCPU-hours."]}}